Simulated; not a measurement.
{"formula": "TaMo2Te6", "space_group": "C2/m", "property": "magnetic moments under pressure", "method": {"name": "r²SCAN+rVV10, from cells of slightly less and more volume with the shape and atoms relaxed, at 0 K", "program": "dft", "known_error": "In our tests of r²SCAN on three strongly magnetic metals, the net moment's fall with pressure was within 12% of the measured one in two of them, but three times too small in YFe₂, and in 29 crystals whose d ln m/d ln V was 1 or more, another meta-GGA found no magnetic order in half, and typically differed by a factor of two in the rest."}, "notes": ["Its molecules, chains or layers are only weakly bound to one another, so the modulus, and any slope per GPa, is rough.", "The values leave out spin–orbit coupling."], "caution": "The crystal's structure or ground state is in some doubt; see the notes after the results.", "values": {"log_moment_slope_with_log_volume": 3.13, "hydrostatic_bulk_modulus_GPa": 27.5}, "structure": {"cell": {"a": 15.524, "b": 3.575, "c": 9.648, "beta": 117.17}, "sites": [["Ta", "2a", 0, 0, 0], ["Mo", "4i", 0.3643, 0, 0.7121], ["Te", "4i", 0.0111, 0, 0.3032], ["Te", "4i", 0.2929, 0, 0.3857], ["Te", "4i", 0.3535, 0, 0.9756]], "relaxed_in": "r²SCAN+rVV10", "starting_structure": "a calculated one from the Open Quantum Materials Database"}, "ground_state": {"method": "r²SCAN+rVV10", "program": "dft", "energy_above_hull_meV_per_atom": 60, "magnetic_order": "antiferromagnetic", "kind_of_order_is_decided_in_this_method": false}, "notes_on_the_results": {"notes": ["With 2% less and more volume (steps of 0.02 in ln V), and the shape and atoms relaxed, in the same magnetic order, the pressure changes by +0.61 and −0.49 GPa, which is a bulk modulus of 27.5 GPa. Each 1% of volume changes a by 0.67%, b by 0.09% and c by 0.59%, and the angles too.", "The integral of the spin density's size, which is 0.11 μB per atom, changes by −6.33% when squeezed and by +6.19% when stretched, so d ln m/d ln V is 3.13.", "The remaining notes are on the crystal's structure and ground state.", "The magnetic order is undecided, since the lowest states are too close to rank with confidence. Only some starts reach its moments, and DFT often gives such a metal moments that the real one lacks, so this one's may not be real."]}, "run_times": {"this_property": ["r²SCAN+rVV10 relaxation in a fixed cell, 11 runs (18 atoms, 192 k-points, spin-polarised): from 87 s (3 steps) to 7.3 min (5 steps) on 16 vCPUs, summing to 41 min."]}}